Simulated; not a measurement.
{"step": "the N vacancy + H₂ → 2 H on its cations, in a cell of charge +1", "site": "a vacancy of N", "place": "3.7 Å into the amorphous Si₃N₄ from interface 1, Si(001) under Si₃N₄", "stack": "Si₃N₄ on Si(001)", "series": ["the reactions of one N vacancy (at N206, a vacancy of N) in a stack of Si₃N₄ on Si(001), by the reagent", "the step the N vacancy + H₂ → 2 H on its cations, in a cell of charge +1, at the N vacancy of amorphous Si₃N₄ in a stack of Si₃N₄ on Si(001), by its depth at interface 1, Si(001) under Si₃N₄"], "model": "The clean cell has 253 atoms and is 11.5 × 11.5 Å in the plane. It repeats 19 Å of Si and 10 Å of amorphous Si₃N₄, with no vacuum. In the plane the Si has r²SCAN's lattice constant (a = 5.444 Å). The film is one small network of about 2.9 g/cm³, which stands in for the glass. 12% of its atoms are H, which its band edges and permittivity leave out. The channel's atoms with one, two and three bonds to N number 1, 6 and 2 at interface 1, and 2, 5 and 3 at interface 2. The cell has one twofold N atom and one fourfold N atom. The cell is one of 48 networks that were annealed by switching bonds under a model of springs, with 18 H atoms on chosen sorts of site. The learned potential PET-MAD relaxed the lowest, and r²SCAN chose among eight for a low energy, a clean gap, a small field in the channel and a usual density. The cell was aged until 47 anneals and pushes with PET-MAD proposed nothing that r²SCAN put 0.01 eV lower. r²SCAN then relaxed its atoms and its period. A real interface has many local structures, and this is only one.", "method": "Plane-wave PAW DFT in our DFT code, with waves that fade out about a cutoff of 510 eV and end at 561, the one k-point (¼, ¼, ¼) and 0.01 eV of Gaussian smearing. A model of springs sketched routes for this step, with its possible partners and the sides from which they meet. A learned potential followed those, and proposed 2 routes. The meta-GGA r²SCAN took a single point at each one's top, and relaxed the ends of each, with all atoms free in a fixed lattice. It ran a climbing-image nudged elastic band of five inner images on 2 of them, and the one with about the lowest top is given, with a preference for the named bonds and for low ends. The screened hybrid HSE06 then relaxed that route's ends and band again. The values in the double range-separated hybrid HISS are single points on HSE06's structures. A charge's periodic images are removed by this study's own solution of Komsa and Pasquarello's model for layered dielectrics. A band edge is the bulk's in the same functional, lined up by the potential in its layer. Every functional's start, top and end were solved with a search for lower electronic states. This is one step at one site of one model, and another mechanism can be lower. The energies have no vibrations, tunnelling or temperature.", "known_errors": "Against 10 measured activation energies of H₂'s reaction with dangling bonds and of the H's loss, with zero-point terms, HSE06 was 0.35 eV off on average (16% of their size). That missed our marks, but beat predicting no change between like cases. The others' mean misses were: HISS 0.36 eV (17%), r²SCAN 0.39 eV (18%). At the Si and Ge of a channel, its barriers counted from H₂ in the gas were on average 0.33 eV too low (21%), and its energies to free an H atom 0.48 eV too high (18%). Some of the measured barriers count from H₂ dissolved in the oxide, which could move that first error by 0.1 eV (6%) either way. Those are all in Si, SiGe, SiC or SiO₂, and no other material's, passivant's or step's energy was checked. In 162 cases drawn at random, a wider search from another seed found a top over 0.1 eV lower in r²SCAN for 11, by up to 1.05 eV (65% of its barrier). In 124 cases, VASP's r²SCAN barrier on the same structures differed by 0.01 eV on average (0.9%).", "conventions": "The reaction energy is the end's less the start's. Each is this route's own local minimum, with the reactants or the products side by side, and their lowest form can lie well under it. Atoms keep their numbers in the clean stack, but for added ones and the site's own H, which follow those, and z runs across the layers. Each near atom is given in one periodic image, so a bond may cross the cell's edge. An IAO charge is an atom's charge in our DFT code's intrinsic atomic orbitals. This thin cell's gap is wider than the bulk's, so it can hold a carrier on atoms that it would leave in a thick layer.", "bonds_in_HSE06": {"broken": ["H254–H255"], "formed": ["Si171–H254", "Si177–H255", "Si192–H254"]}, "barrier_eV": {"HSE06": 1.7, "HISS": 1.69, "r²SCAN": 1.85}, "reverse_barrier_eV": {"HSE06": 2.63, "HISS": 2.88, "r²SCAN": 2.65}, "reaction_energy_eV": {"HSE06": -0.93, "HISS": -1.18, "r²SCAN": -0.8}, "agreement_of_the_functionals": {"spread_of_the_barrier": "0.16 eV, or 9% of HSE06's barrier", "all_give_the_reaction_energy_one_sign": true}, "paths": {"HSE06": {"distance_along_it_angstrom": [0.0, 0.88, 2.65, 4.05, 5.05, 6.07, 7.07], "uncorrected_energy_eV": [0.0, 0.13, 0.97, 1.69, 0.4, -0.73, -0.93], "lengths_angstrom": {"Si171–H254": [3.34, 3.06, 2.59, 1.79, 1.46, 1.54, 1.6], "Si177–H255": [4.51, 3.95, 2.76, 2.29, 1.64, 1.46, 1.45], "Si192–H254": [3.53, 3.16, 2.56, 2.3, 2.14, 1.62, 1.59], "H254–H255": [0.75, 0.74, 0.74, 0.81, 1.35, 1.54, 1.67]}}, "r²SCAN": {"distance_along_it_angstrom": [0.0, 0.93, 2.08, 2.98, 4.0, 5.5, 6.91], "uncorrected_energy_eV": [0.0, 0.16, 0.71, 1.3, 1.84, -0.34, -0.8], "lengths_angstrom": {"Si171–H254": [3.31, 3.04, 2.78, 2.44, 1.79, 1.52, 1.6], "Si177–H255": [4.47, 3.89, 3.07, 2.62, 2.28, 1.48, 1.45], "Si192–H254": [3.48, 3.12, 2.77, 2.46, 2.33, 1.74, 1.58], "H254–H255": [0.74, 0.74, 0.73, 0.75, 0.82, 1.53, 1.67]}}}, "hydrogen's_vibrations_in_r²SCAN": {"moving_atoms_with_all_others_held": ["H254", "H255"], "harmonic_modes_per_cm": {"start": [290, 356, 446, 502, 587, 4375], "top": ["458i", 594, 828, 1131, 1162, 3157], "end": [716, 743, 848, 1177, 1982, 2441]}, "zero_point_energy_to_add_eV": {"barrier": {"H": 0.02, "D": 0.014}, "reverse_barrier": {"H": -0.064, "D": -0.045}, "reaction_energy": {"H": 0.084, "D": 0.059}}}, "rates": {"about": "Estimates as (kT/h) exp(−barrier/kT), with any zero-point term above, and with no entropy or tunnelling. They are for atoms that already lie as at that end, so the supply of a reactant isn't in them. A barrier under 0.15 eV has none, nor has a path with no top between its ends, or an end that is held or that lies over a dip. The isotope ratio is from the harmonic partition functions of the modes above. An error of 0.1 eV is a factor of 18 at 125 °C, and of 6 at 400 °C.", "forward at 125 °C": {"log10_per_second": {"HSE06": -8.9, "HISS": -8.7, "r²SCAN": -10.8}, "spread_in_decades": 2.1, "rate_over_that_with_D_for_every_moving_H": 1.5}, "forward at 400 °C": {"log10_per_second": {"HSE06": 0.3, "HISS": 0.3, "r²SCAN": -0.9}, "spread_in_decades": 1.2, "rate_over_that_with_D_for_every_moving_H": 1.6}, "reverse at 125 °C": {"log10_per_second": {"HSE06": -19.6, "HISS": -22.7, "r²SCAN": -19.8}, "spread_in_decades": 3.1, "rate_over_that_with_D_for_every_moving_H": 1.8}, "reverse at 400 °C": {"log10_per_second": {"HSE06": -6.1, "HISS": -7.9, "r²SCAN": -6.2}, "spread_in_decades": 1.8, "rate_over_that_with_D_for_every_moving_H": 1.5}}, "electrons_in_HSE06": {"gap of Si, eV": 1.13, "start": {"iao_charges": {"H254": -0.01, "H255": 0.01, "Si171": 1.22, "Si177": 1.28, "Si192": 1.08}, "localised orbitals over the valence edge of Si": [{"eV": 1.01, "spin": "both", "filling": 0.0, "largest_shares": {"Si177": 0.26, "Si171": 0.18, "Si192": 0.12, "N230": 0.07}}]}, "top": {"iao_charges": {"H254": 0.06, "H255": 0.0, "Si171": 1.46, "Si177": 1.1, "Si192": 1.11}}, "end": {"iao_charges": {"H254": -0.23, "H255": -0.21, "Si171": 1.43, "Si177": 1.31, "Si192": 1.4}, "localised orbitals over the valence edge of Si": [{"eV": 1.9, "spin": "both", "filling": 0.0, "largest_shares": {"H254": 0.07, "Si192": 0.06, "Si171": 0.06, "H255": 0.03}}]}}, "ends_in_HSE06": {"start": [{"atom": "H254", "bonds_angstrom": {"H255": 0.745}}, {"atom": "H255", "bonds_angstrom": {"H254": 0.745}}, {"atom": "Si171", "bonds_angstrom": {"N141": 1.73, "N229": 1.752, "N235": 1.758}, "bond_angles_degrees": [103.6, 111.3, 124.5]}, {"atom": "Si177", "bonds_angstrom": {"N197": 1.67, "N230": 1.683, "N240": 1.704}, "bond_angles_degrees": [100.3, 109.5, 123.5]}, {"atom": "Si192", "bonds_angstrom": {"N224": 1.741, "N200": 1.758, "N242": 1.784}, "bond_angles_degrees": [88.2, 102.3, 133.8]}], "end": [{"atom": "H254", "bonds_angstrom": {"Si192": 1.588, "Si171": 1.6}, "bond_angles_degrees": [151.6]}, {"atom": "H255", "bonds_angstrom": {"Si177": 1.449}}, {"atom": "Si171", "bonds_angstrom": {"H254": 1.6, "N141": 1.714, "N229": 1.737, "N235": 1.746}, "bond_angles_degrees": [92.2, 102.5, 104.0, 109.4, 117.0, 124.7]}, {"atom": "Si177", "bonds_angstrom": {"H255": 1.449, "N197": 1.69, "N230": 1.693, "N240": 1.71}, "bond_angles_degrees": [100.1, 103.1, 104.0, 107.0, 116.2, 127.2]}, {"atom": "Si192", "bonds_angstrom": {"H254": 1.588, "N224": 1.705, "N200": 1.71, "N242": 1.731}, "bond_angles_degrees": [93.1, 97.8, 102.7, 111.6, 112.4, 135.7]}]}, "near_atoms_in_HSE06_angstrom": {"start": {"H255": [0.79, -0.59, -2.36], "H254": [0.92, -1.29, -2.6], "Si192": [1.63, 0.48, 0.37], "Si171": [-0.47, -1.41, 0.44], "Si177": [-0.68, 1.97, 1.05], "N229": [-1.5, -1.21, -0.97], "N224": [1.84, 1.4, -1.1], "N141": [0.86, -2.46, 0.1], "N242": [2.8, -0.7, -0.28], "N235": [-1.02, -1.94, 2.02], "Si186": [-2.38, 0.13, -1.76], "N240": [-2.33, 1.75, 1.4], "H142": [0.89, -2.55, -0.92], "N200": [2.19, 0.7, 2.02], "N230": [-0.1, 3.14, -0.01], "N239": [-2.66, 1.68, -1.14], "Si190": [2.58, -2.25, 0.51], "Si191": [3.21, 0.42, -1.57], "N197": [-0.08, 2.25, 2.58], "N219": [-1.55, 0.39, -3.32], "Si184": [-1.88, -2.63, -2.0], "Si168": [-3.48, 2.23, 0.24], "Si172": [-2.72, 1.48, 3.05], "Si154": [3.42, -0.41, 2.65], "Si165": [-0.47, -3.57, 2.55], "N248": [3.13, 0.29, -3.33], "N228": [-1.49, -4.04, -1.22], "N225": [-1.06, -2.55, -3.54], "Si112": [-1.18, -1.01, -4.41], "Si180": [-0.32, 3.95, 2.97], "Si113": [2.88, -1.1, -4.41], "N151": [2.93, -2.67, -3.62], "N137": [-1.78, 4.53, 2.31]}, "top, those over 0.1 Å from the start": {"H255": [0.0, 0.0, 0.0], "H254": [0.12, -0.48, -0.64], "Si192": [1.69, 0.77, 0.5], "Si171": [-0.66, -1.83, 0.24], "Si177": [-0.45, 1.96, 1.08], "N229": [-1.69, -1.38, -1.06], "N224": [1.89, 1.53, -1.06], "N141": [0.83, -2.59, 0.01], "N242": [2.65, -0.61, -0.2], "N235": [-1.05, -1.98, 1.91], "Si186": [-2.46, 0.06, -1.81], "N240": [-2.18, 1.74, 1.37], "H142": [0.95, -2.8, -0.98], "N200": [2.3, 0.82, 2.12], "N230": [-0.04, 3.26, 0.04], "N197": [-0.04, 2.33, 2.67], "Si184": [-2.01, -2.73, -2.13], "Si168": [-3.39, 2.18, 0.25], "Si172": [-2.6, 1.5, 3.01], "N248": [3.04, 0.29, -3.29]}, "end, those over 0.1 Å from the start": {"H255": [-0.59, 0.84, 0.36], "H254": [0.5, -0.39, 0.59], "Si192": [1.86, 0.41, 0.37], "Si171": [-0.42, -1.68, 0.37], "Si177": [-0.82, 2.1, 1.04], "N141": [0.93, -2.67, 0.03], "N242": [2.9, -0.79, -0.31], "N240": [-2.47, 2.0, 1.5], "H142": [0.95, -2.98, -0.94], "N230": [-0.11, 3.25, 0.02], "Si190": [2.62, -2.35, 0.48]}}, "other_routes_in_r²SCAN": ["Its top lies 0.98 eV under the given one's, and in it N137–Si177 also breaks and Si171–Si192 also breaks."], "run_times": ["r²SCAN relaxation in our DFT code (253 atoms): 48 s on 16 vCPUs (AMD EPYC).", "r²SCAN single point with a search for lower states in our DFT code, 4 runs (253 to 254 atoms): 81 to 315 s each on 16 vCPUs (AMD EPYC, Intel Xeon).", "sketches of the reaction's routes from a model of springs: 6 s on 2 vCPUs (AMD EPYC).", "searches for saddles and their ends with a learned potential, and not DFT (254 atoms): 81 s on one shared H100.", "r²SCAN single point in our DFT code, 2 runs (254 atoms): 52 to 205 s each on 16 vCPUs (AMD EPYC 9755, Intel Xeon).", "r²SCAN relaxation of a reaction's end in our DFT code, 4 runs (254 atoms): 66 to 228 s each on 16 vCPUs (AMD EPYC, AMD EPYC 9755, Intel Xeon).", "r²SCAN elastic band in our DFT code, 2 runs (254 atoms): 755 to 988 s each on 16 vCPUs (AMD EPYC, Intel Xeon).", "HSE06 relaxation in our DFT code (253 atoms): 280 s on 16 vCPUs (AMD EPYC).", "HSE06 single point with a search for lower states in our DFT code, 4 runs (253 to 254 atoms): 389 to 827 s each on 32 vCPUs (AMD EPYC, Intel Xeon).", "HSE06 relaxation of a reaction's end in our DFT code (254 atoms): 251 s on 16 vCPUs (AMD EPYC).", "HSE06 relaxation of a reaction's end in our DFT code (254 atoms): 25 s on one H100.", "HSE06 elastic band in our DFT code (254 atoms): 99 s on one H100.", "HISS single point with a search for lower states in our DFT code, 4 runs (253 to 254 atoms): 376 to 882 s each on 32 vCPUs (AMD EPYC, Intel Xeon).", "r²SCAN displacements of hydrogen in our DFT code, 3 runs (254 atoms): 417 to 829 s each on 16 vCPUs (Intel Xeon)."]}